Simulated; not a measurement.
{"formula": "MgCd2Se2S", "space_group": "Cmc2_1", "property": "surface energy and band edges", "of": {"face": "(1 1 0)", "termination": "MgCdSeS, with CdSe at 2.07 Å beneath it as cut"}, "method": {"name": "r²SCAN+rVV10 on a slab, with HSE06 for the band edges that are marked so", "program": "dft", "known_error": "In our tests on ten faces, ionisation energies were on average 0.4 eV off in HSE06 and 0.8 in r²SCAN, and up to 1.1 and 1.7 too low (MgO), and seven faces' affinities 0.3 and 0.4 eV off on average, and up to 0.9 and 1.2; the surface energy is untested."}, "notes": ["The cut breaks 4.0 Cd–Se (2.64 Å) and 4.0 Mg–S (2.44 Å) bonds per nm², for the two new faces together.", "The slab is bare and stoichiometric. A learned potential (PET-OMat) chose its cut and starting positions, from which r²SCAN+rVV10 relaxed it, with its middle held. A reconstruction may have been missed.", "The remaining notes are on the crystal's structure and ground state.", "The gap in r²SCAN+rVV10 is typically 20 to 30% too narrow, by our tests."], "structure": {"cell": {"a": 12.679, "b": 7.286, "c": 6.844}, "sites": [["Mg", "4a", 0, 0.153, 0], ["Cd", "8b", 0.1608, 0.3266, 0.4818], ["Se", "8b", 0.1607, 0.327, 0.869], ["S", "4a", 0, 0.1538, 0.3571]], "relaxed_in": "r²SCAN+rVV10", "starting_structure": "a calculated one from the Alexandria database", "slab": {"atoms": 36, "thickness_A": 19.0, "surface_cell": {"a": 6.84, "b": 7.31, "gamma": 90.0}}}, "values": {"surface_energy_J_per_m2": 0.57, "ionisation_energy_eV": 6.21, "electron_affinity_eV": 4.25, "ionisation_energy_hse06_eV": 6.53, "electron_affinity_hse06_eV": 4.06, "gap_at_face_eV": 1.96, "tensile_surface_stress_averaged_over_directions_N_per_m": 0.1, "outer_atoms_move_out_from_slab_middle_A": {"Se": 0.19, "Cd": -0.45, "S": 0.1, "Mg": -0.47}}, "ground_state": {"method": "r²SCAN+rVV10", "program": "dft", "energy_above_hull_meV_per_atom": 42, "magnetic_order": "none"}, "notes_on_the_results": {"notes": ["Another cut of this face gives 0.51 J/m², as the mean of its two sides."]}, "run_times": {"this_property": ["The learned potential PET-OMat, first guess at the structure, which DFT may not use (12 atoms): 9 s on 4 vCPUs (AMD EPYC).", "The learned potential PET-OMat, screening and relaxations of candidate slabs, 3 runs (at most 128 atoms): from 55 s (1 face) to 4.4 min (12 faces) on 16 vCPUs (AMD EPYC), summing to 6.7 min.", "r²SCAN+rVV10 relaxation in a fixed cell, 8 runs (cell with vacuum): from 22 s (24 atoms, 9 k-points, 4 steps) to 64 s (60 atoms, 6 k-points, 6 steps) on 16 vCPUs (AMD EPYC), summing to 4.3 min.", "r²SCAN+rVV10 single point, 9 runs: from 16 s (24 atoms, 4 k-points, cell with vacuum) to 35 s (24 atoms, 9 k-points, cell with vacuum) on 4 vCPUs (AMD EPYC), summing to 3.3 min.", "r²SCAN+rVV10 single point, 7 runs (cell with vacuum): from 13 s (36 atoms, 9 k-points) to 33 s (60 atoms, 6 k-points) on 16 vCPUs (AMD EPYC), summing to 2.5 min.", "r²SCAN+rVV10 single point with band energies, 4 runs (cell with vacuum): from 29 s (36 atoms, 9 k-points, bands at 20 k-points) to 1.9 min (60 atoms, 6 k-points, bands at 14 k-points) on 16 vCPUs (AMD EPYC), summing to 3.9 min.", "r²SCAN+rVV10 single point with band energies, 2 runs (12 atoms, bands at 1 k-point): 13 s (3×3×3 k-mesh) and 16 s (36 k-points) on 4 vCPUs (AMD EPYC).", "HSE06 single point with band energies (12 atoms, 36 k-points, bands at 1 k-point): 30 s on 16 vCPUs (AMD EPYC).", "HSE06 single point, 4 runs (cell with vacuum): from 32 s to 51 s (both of those: 24 atoms, 4 k-points) on 16 vCPUs (AMD EPYC), summing to 2.8 min.", "Together these used 5.8 vCPU-hours.", "These runs were for 4 cuts of its faces together."]}}